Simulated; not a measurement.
{"formula": "Ba2RhPt3As4", "space_group": "P-4m2", "property": "electric field gradients and quadrupole couplings", "method": {"name": "r²SCAN", "program": "dft", "known_error": "In our tests on 74 crystals, 83 quadrupole couplings of various elements lay typically 10% from the measured ones, and within 25% four times in five, though small ones can be far off."}, "notes": ["The gradients are for atoms at rest. Vzz is the tensor's principal value of largest size. A coupling is the size of eQVzz/h, for the isotope's tabulated quadrupole moment Q (Stone, IAEA, INDC(NDS)-0833, 2021). A site's number counts its element's sites in the structure's order.", "Spin–orbit coupling is left out, which can move the gradients at and beside Pt. In our tests it moved some heavy elements' by next to nothing, and Bi's in Bi₂Se₃ by over half."], "caution": "Some of these results are doubtful; see the notes after them.", "structure": {"cell": {"a": 4.561, "c": 10.048}, "sites": [["Ba", "2g", 0, 0.5, 0.2545], ["Rh", "1a", 0, 0, 0], ["Pt", "1b", 0.5, 0.5, 0], ["Pt", "2g", 0, 0.5, 0.6112], ["As", "1c", 0.5, 0.5, 0.5], ["As", "1d", 0, 0, 0.5], ["As", "2g", 0, 0.5, 0.8817]], "relaxed_in": "r²SCAN", "starting_structure": "a calculated one from the Alexandria database"}, "values": {"sites": {"Ba": {"Vzz_1e21_V_per_m2": -1.39, "asymmetry": 0.64, "isotope": "137Ba", "quadrupole_coupling_size_MHz": 7.92, "highest_NQR_line_MHz": 4.22}, "Rh": {"Vzz_1e21_V_per_m2": 2.64, "asymmetry": 0.0}, "Pt1": {"Vzz_1e21_V_per_m2": null}, "Pt2": {"Vzz_1e21_V_per_m2": null}, "As1": {"Vzz_1e21_V_per_m2": -11.4, "asymmetry": 0.0, "Vzz_axis": "along c", "isotope": "75As", "quadrupole_coupling_size_MHz": 86.0, "highest_NQR_line_MHz": 43.0}, "As2": {"Vzz_1e21_V_per_m2": -11.0, "asymmetry": 0.0, "Vzz_axis": "along c", "isotope": "75As", "quadrupole_coupling_size_MHz": 83.0, "highest_NQR_line_MHz": 41.5}, "As3": {"Vzz_1e21_V_per_m2": -3.86, "asymmetry": 0.25, "Vzz_axis": "at right angles to c", "isotope": "75As", "quadrupole_coupling_size_MHz": 29.1, "highest_NQR_line_MHz": 14.7}}}, "ground_state": {"method": "r²SCAN", "program": "dft", "energy_above_hull_meV_per_atom": 88, "magnetic_order": "none"}, "notes_on_the_results": {"notes": ["In 10²¹ V/m², Vzz comes out as +7.18 (asymmetry 0.00) at Pt1 and +4.28 (asymmetry 0.00) at Pt2. That isn't given as a value, since it's what is left of large parts that cancel, on which our codes have disagreed.", "By Löwdin's projections, As1's p orbital along the axis of Vzz holds 1.27 electrons, and the two across it 1.09 each on average; As2's p orbital along the axis of Vzz holds 1.27 electrons, and the two across it 1.10 each on average; As3's p orbital along the axis of Vzz holds 1.18 electrons, and the two across it 1.18 each on average. These counts move charge from anions to cations, so they compare only between sites with like neighbours, and to about 0.03 electron. In our tests an imbalance of under 0.2 electron followed the gradient poorly.", "At Ba and Rh, a coarser mesh of k-points may change the gradient by up to a quarter, or by 0.04 × 10²¹ V/m² where it is small."]}, "run_times": {"this_property": ["r²SCAN single point with electric field gradients, 2 runs (10 atoms): 24 s (968 k-points) and 29 s (1,960 k-points) on 16 vCPUs (AMD EPYC).", "r²SCAN single point (10 atoms, 432 k-points): 52 s on 4 vCPUs (Intel Xeon).", "Together these used 18 vCPU-minutes."]}}